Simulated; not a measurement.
{"formula": "RbFeO2", "space_group": "Pbca", "property": "Bader charges", "method": {"name": "r²SCAN+U (U = 2.5 eV on Fe), with Bader's analysis of the density", "program": "our DFT code", "known_error": "In our tests on over 100 crystals, our DFT code's and VASP's mean charges of an element differed by 0.01 e in the median, and by about 0.3 e at most, in perchlorates, where our DFT code's match a calculation with all the electrons."}, "notes": ["A Bader charge is not an oxidation state: in a salt it's usually smaller, and in an alloy it also counts how the atoms share the space.", "Our own script averages the atoms' charges, and gives any maximum of the density on a bond between two like atoms of a non-metal or metalloid to those atoms.", "The remaining notes are on the crystal's structure and ground state.", "In our tests on oxides, the gap in r²SCAN with a U missed measured ones by 0.5 eV on average, and was about as often too wide as too narrow.", "r²SCAN+U can choose the wrong magnetic order, or give one to a crystal that really has none."], "structure": {"cell": {"a": 5.713, "b": 11.489, "c": 16.424}, "sites": [["Rb", "8c", 0.1942, 0.2384, 0.1857], ["Rb", "8c", 0.247, 0.0131, 0.5628], ["Fe", "8c", 0.2113, 0.2387, 0.4366], ["Fe", "8c", 0.2448, 0.0062, 0.8116], ["O", "8c", 0.0536, 0.52, 0.2212], ["O", "8c", 0.0854, 0.7123, 0.0191], ["O", "8c", 0.1742, 0.5971, 0.3962], ["O", "8c", 0.1953, 0.1577, 0.8493]], "relaxed_in": "r²SCAN+U (U = 2.5 eV on Fe)", "starting_structure": "a measured one from the Crystallography Open Database"}, "values": {"mean_charges_e": {"Rb": 0.85, "Fe": 1.77, "O": -1.31}, "mean_basin_volumes_Å3": {"Rb": 24.2, "Fe": 9.7, "O": 16.7}}, "ground_state": {"method": "r²SCAN+U", "program": "our DFT code", "energy_above_hull_meV_per_atom": 0, "magnetic_order": "antiferromagnetic"}, "run_times": {"this_property": ["Our DFT code, r²SCAN+U single point with Bader charges (64 atoms, 40 k-points, spin-polarised): 5.3 min on 16 vCPUs (AMD EPYC)."]}}